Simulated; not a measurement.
{"series": "Mg on Pb's site in different crystals", "what_changes": "the host, in order of its band gap", "about": "These values are gathered from the members' own records, and the series may have further members that aren't given here. A pair of members is compared in the methods that have both. The methods disagree on it if two put it in opposite orders, each by more than any stated margin, and it's otherwise too close to tell if one is within that margin. Signs are counted likewise. A percentage is null where the mean size is within the margin. Agreement between methods doesn't show that they're right.", "quantities": [{"quantity": "formation energy from the elements at 0 K, with the Fermi level in mid-gap, in eV", "methods_and_checks": ["The guest comes from its element at 0 K, and any atom that it replaces returns to its own, so no compound limits their chemical potentials. The Fermi level is in the middle of HSE06's gap, and each method has its own lowest charge there. The elements have r²SCAN's structures and magnetic orders in each method, but for weak moments and moves worth under 0.05 eV, and any change that r²SCAN found in a larger supercell is added in each. Unless it's noted otherwise, the r²SCAN and rev-vdW-DF2 values are VASP's, shifted by our DFT code's difference from it on single points in r²SCAN. The HSE06 value comes from the same code and supercells as its levels, with no dispersion forces. The rev-vdW-DF2 value comes from single points in VASP on r²SCAN's structures and spins, at each charge within 0.5 eV of the lowest in r²SCAN. HSE06's and rev-vdW-DF2's formation energies haven't been checked against measurements."], "members": [{"member": "PbSe (Fm-3m)", "r²SCAN+rVV10": -1.21, "HSE06": -1.27, "rev-vdW-DF2": -1.2}, {"member": "PbS (Fm-3m)", "r²SCAN+rVV10": -1.53, "HSE06": -1.6, "rev-vdW-DF2": -1.5}, {"member": "PbTiO3 (P4mm)", "r²SCAN": -2.29, "HSE06": -2.53, "rev-vdW-DF2": -2.15}, {"member": "PbZrO3 (Pbam)", "note": "The host is probably unstable at 0 K.", "r²SCAN": -2.12, "HSE06": -2.18, "rev-vdW-DF2": -2.08}], "agreement": {"margin": 0.1, "all methods": {"on_each_member's_sign": {"agree": 4, "disagree": 0}, "on_each_pair's_order": {"agree": 5, "disagree": 0, "too_close_to_tell": 1}}, "rev-vdW-DF2 against HSE06": {"on_each_member's_sign": {"agree": 4, "disagree": 0}, "on_each_pair's_order": {"agree": 5, "disagree": 0, "too_close_to_tell": 1}, "mean_difference": 0.163, "mean_absolute_difference_as_percent_of_the_mean_size": 8.6, "mean_absolute_difference_in_changes_between_members_as_percent_of_their_mean_size": 21.3}, "r²SCAN+rVV10 against HSE06": {"on_each_member's_sign": {"agree": 2, "disagree": 0}, "on_each_pair's_order": {"agree": 1, "disagree": 0}, "mean_difference": 0.065, "mean_absolute_difference_as_percent_of_the_mean_size": 4.5, "mean_absolute_difference_in_changes_between_members_as_percent_of_their_mean_size": 3.0}, "r²SCAN against HSE06": {"on_each_member's_sign": {"agree": 2, "disagree": 0}, "on_each_pair's_order": {"agree": 1, "disagree": 0}, "mean_difference": 0.15, "mean_absolute_difference_as_percent_of_the_mean_size": 6.4, "mean_absolute_difference_in_changes_between_members_as_percent_of_their_mean_size": 51.4}}}]}